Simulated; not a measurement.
{"material": "amorphous Al₄₄Ti₃₃Si₁₇La₆ oxide", "nominal_atomic_percent": {"Al": 16.0, "La": 2.18, "O": 63.64, "Si": 6.18, "Ti": 12.0}, "how_its_cells_were_made": "The learned potential PET-MAD-S 1.6 cooled 6 melts of about 100 atoms (starting temperature 3000 to 3700 K) at 67 to 81 K/ps, with its pressure corrected to DFT's, to 45% of their starting temperature, and then to 300 K in a few ps. VASP, in r²SCAN+rVV10 without spin, then relaxed each glass's atoms and volume at 0 K. Springs kept the hot anions from pairing. So fast a quench leaves more disorder than a real glass has, and the composition may really crystallise or unmix.", "cell": "Number 2 of 6. One cell's values scatter about the glass's.", "atoms_in_the_cell": {"Al": 16, "La": 2, "O": 63, "Si": 6, "Ti": 12}, "structure": {"method": "A learned potential's quench, last relaxed in r²SCAN+rVV10 by our DFT code.", "cubic_cell_side_angstrom": 10.741, "positions_angstrom": {"Al": [[0.14, 0.34, 9.29], [1.85, 4.44, 7.0], [7.39, 3.76, 8.36], [1.18, 2.57, 0.5], [2.4, 7.79, 1.73], [10.33, 3.55, 9.13], [5.13, 5.22, 4.11], [6.4, 6.28, 1.57], [5.78, 3.87, 0.36], [6.55, 9.05, 6.36], [9.33, 2.34, 6.45], [7.52, 10.21, 8.76], [0.65, 7.46, 5.8], [2.54, 1.25, 7.14], [5.64, 9.75, 0.88], [7.64, 9.71, 3.37]], "La": [[2.36, 2.25, 4.04], [0.93, 6.86, 9.07]], "O": [[1.31, 9.12, 1.86], [8.33, 4.86, 4.71], [6.28, 6.37, 3.36], [2.36, 2.87, 6.48], [10.53, 0.43, 0.87], [6.94, 10.23, 10.47], [9.68, 4.43, 10.53], [7.67, 5.44, 7.83], [9.49, 5.03, 2.41], [4.78, 7.39, 8.62], [10.09, 6.68, 4.59], [9.94, 0.75, 6.37], [4.03, 1.07, 7.95], [10.21, 6.9, 7.13], [1.33, 5.49, 5.59], [0.74, 9.52, 9.97], [5.6, 7.99, 0.73], [1.16, 0.26, 7.84], [1.94, 0.46, 5.62], [4.48, 1.53, 2.83], [6.83, 10.06, 4.89], [6.82, 4.41, 1.72], [10.67, 6.73, 0.58], [7.59, 7.53, 5.82], [9.2, 7.39, 9.39], [6.19, 10.16, 2.48], [4.06, 6.25, 5.17], [6.0, 3.78, 4.43], [4.21, 10.67, 0.66], [10.56, 2.93, 1.59], [6.09, 2.79, 7.73], [3.86, 10.03, 4.13], [4.72, 2.55, 0.41], [3.21, 5.35, 7.71], [2.16, 7.69, 7.16], [7.91, 6.66, 0.83], [1.59, 4.28, 0.36], [3.83, 7.62, 2.76], [0.68, 4.59, 8.28], [0.16, 9.14, 5.92], [0.5, 2.08, 9.67], [9.01, 2.98, 8.09], [10.41, 3.48, 5.66], [1.06, 4.31, 3.39], [6.46, 0.13, 7.5], [0.26, 1.3, 3.77], [4.89, 8.42, 6.09], [7.83, 2.39, 5.63], [2.01, 7.71, 4.55], [8.26, 8.15, 3.17], [2.79, 7.44, 0.03], [9.09, 0.11, 9.32], [5.05, 1.32, 5.6], [3.63, 4.55, 3.42], [9.44, 8.93, 0.78], [8.36, 2.79, 3.16], [2.39, 1.71, 1.39], [1.62, 6.34, 2.32], [8.31, 1.93, 0.72], [5.1, 5.53, 0.39], [7.47, 8.69, 7.9], [7.17, 3.81, 10.08], [8.69, 0.05, 2.5]], "Si": [[5.44, 1.42, 7.22], [9.2, 7.36, 0.27], [7.55, 3.43, 4.46], [0.54, 10.62, 6.28], [0.26, 9.59, 0.78], [3.99, 1.41, 1.24]], "Ti": [[3.79, 6.93, 7.1], [8.48, 7.01, 7.66], [0.42, 5.06, 1.51], [9.77, 1.6, 2.65], [8.52, 0.22, 0.54], [10.31, 4.81, 4.48], [3.75, 8.24, 4.47], [2.36, 5.75, 3.93], [8.52, 3.86, 1.13], [4.5, 7.06, 10.33], [5.27, 0.34, 4.07], [8.16, 6.8, 4.28]]}}, "density": {"method": "The volume that VASP's r²SCAN+rVV10 gave after the learned potential's quench.", "known_error": "It was 4% from the measured density (root mean square) in 45 oxide glasses and dense films.", "g_per_cm3": 3.3}, "thermal_conductivity": {"method": "Calculated by the harmonic theory of Allen and Feldman, in r²SCAN+rVV10 without spin, by our plane-wave PAW DFT code. That relaxed the cell's atoms again at its volume, to 0.003 eV/Å, and found its force constants by perturbation theory, at 500 eV and Γ. They were interpolated to 4×4×4 wavevectors, with the long-ranged forces of the Born charges. A mode's diffusivity sums its couplings to the others by the heat flux, and we gave that sum's delta function a Gaussian's standard deviation of 1.4 meV, which is four spacings of the lower half of the modes. The modes have Bose–Einstein statistics, and the structure is frozen at every temperature. Anharmonicity, the long free paths of sound waves, any electrons' heat and a film's interfaces are left out.", "known_error": "It usually reads low, and it failed its check on films. For about 55 bulk oxide glasses at room temperature, it gave a median 0.8 of the measured value, and 0.65 to 1.1 for eight in ten. About a quarter of those were measured as diffusivities, which we multiplied by our own heat capacities. For 19 oxide and nitride films the median was 0.8 too, but that range was 0.5 to 1.6, and it predicted the changes between one laboratory's films no better than assuming none. In–Zn and In–Ga–Zn oxides read 0.45 to 0.75, and no oxide of Hf or Zr could be checked. Other temperatures are nearly unchecked, and the cold values can be much lower still, as Si₃N₄'s was at 100 K.", "at_300_k_w_per_m_k": 1.01, "along_x_y_and_z_at_300_k_w_per_m_k": [0.991, 1.05, 0.983], "by_temperature_w_per_m_k": {"100 K": 0.457, "150 K": 0.666, "200 K": 0.817, "250 K": 0.927, "300 K": 1.01, "400 K": 1.11, "500 K": 1.17, "600 K": 1.21}}, "dielectric_response": {"method": "Perturbation theory in r²SCAN+rVV10 by our DFT code, on a shifted 2×2×2 mesh, with the ions' part from the harmonic modes at Γ. One soft mode can dominate that part in a cell.", "known_error": "These weren't themselves checked against measurements. In 356 oxide cells both constants were a median 2% above those of a method in VASP, whose static constant erred by about 25% against measured oxides. That one was 1.6 to 1.8 times too high for five of nine films with much La or Zr, and only 0.4 to 0.6 of the four highest measured constants, those of Nb₂O₅, SrTa₂O₆, LaLuO₃ and a bismuth borate.", "electronic_dielectric_constant": 3.34, "static_dielectric_constant": 11.5, "mean_born_charges_e": {"Al": 2.92, "La": 4.02, "O": -1.96, "Si": 3.39, "Ti": 4.06}}, "run_times": ["r²SCAN+rVV10 relaxation, perturbation theory with a field and Allen–Feldman sums in our DFT code (99 atoms): 387 s on 16 vCPUs (AMD EPYC)."]}